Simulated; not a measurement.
{"formula": "AgBiFe2O6(O2)", "space_group": "P1", "property": "surface energy and band edges", "of": {"face": "(1 1 1)", "terminations": ["O, with FeO at 0.18 Å beneath it as cut", "O, with O at 0.13 Å and FeO at 0.26 Å beneath it as cut"]}, "method": {"name": "r²SCAN on a slab, with HSE06 for the band edges that are marked so", "program": "dft", "known_error": "Magnets with a gap are untested, and on ten faces of other crystals ionisation energies were on average 0.8 eV too low in r²SCAN and 0.4 eV off in HSE06, and up to 1.7 and 1.1 too low."}, "notes": ["The slab was started in the crystal's magnetic order, and no other was tried at the face.", "The band edges are the crystal's own, and leave out the face's states in the gap, which either side may hold.", "The moments are sizes, for each element's outermost atoms, however deep those lie. Each is within a sphere whose radius is about 0.4 of its atom's shortest bond, so a change in that bond at the face changes the value by that alone.", "The cut breaks 4.9 Fe–O (1.81 to 1.87 Å), 2.4 Ag–O (2.30 Å) and 2.4 Bi–O (2.45 Å) bonds per nm², for the two new faces together.", "The slab's two sides differ, so its energy and stress are their means, and any pair of numbers is in the order of the terminations.", "The slab's atoms weren't shaken in DFT, so any distortion that orders the orbitals at the face may have been missed. In our tests with a U on six faces whose ions have a choice of orbitals, shaking lowered two surface energies, by 12 and 23%.", "The slab is bare and stoichiometric. A learned potential (PET-OMat) chose its cut and starting positions, from which r²SCAN relaxed it, with its middle held. A reconstruction may have been missed.", "The remaining notes are on the crystal's structure and ground state.", "r²SCAN can choose the wrong magnetic order, or give one to a crystal that really has none."], "caution": "Some of these results are doubtful; see the notes after them.", "values": {"mean_surface_energy_J_per_m2": 0.6, "ionisation_energy_eV": [6.21, 5.99], "electron_affinity_eV": [5.74, 5.52], "ionisation_energy_hse06_eV": [6.55, 6.66], "electron_affinity_hse06_eV": [5.51, 5.62], "empty_surface_states_below_conduction_bottom_eV": 0.34, "mean_tensile_surface_stress_averaged_over_directions_N_per_m": 0.6, "outer_atoms_move_out_from_slab_middle_A": [{"O": 0.16}, {"O": 0.09}], "moment_within_spheres_of_topmost_atoms_μB": [{"Fe": 2.89, "O": 0.14}, {"Fe": 2.04, "O": 0.24}], "their_moment_within_spheres_in_the_crystal_μB": [{"Fe": 2.93, "O": 0.0}, {"Fe": 2.27, "O": 0.06}]}, "structure": {"cell": {"a": 4.949, "b": 5.534, "c": 6.195, "alpha": 66.86, "beta": 77.48, "gamma": 86.31}, "sites": [["Ag", "1a", 0, 0, 0], ["Bi", "1a", 0.6567, 0.1891, 0.4503], ["Fe", "1a", 0.101, 0.6838, 0.5975], ["Fe", "1a", 0.5515, 0.5328, 0.8512], ["O", "1a", 0.0246, -0.0121, 0.3723], ["O", "1a", 0.2505, 0.6357, 0.1509], ["O", "1a", 0.2719, 0.3864, 0.7956], ["O", "1a", 0.3644, 0.6327, 0.3226], ["O", "1a", 0.3889, 0.837, 0.656], ["O", "1a", 0.6238, 0.2442, 0.095], ["O", "1a", 0.8383, 0.7452, 0.8366], ["O", "1a", 0.8449, 0.4851, 0.5931]], "relaxed_in": "r²SCAN", "starting_structure": "a calculated one from the Alexandria database", "slab": {"atoms": 60, "thickness_A": 18.6, "surface_cell": {"a": 6.49, "b": 7.18, "gamma": 61.8}}}, "ground_state": {"method": "r²SCAN", "program": "dft", "energy_above_hull_meV_per_atom": 91, "magnetic_order": "ferrimagnetic"}, "notes_on_the_results": {"notes": ["The slab has a gap of at most 0.2 eV. That may be because its faces have states of their own or charge passes between them, but also because its d or f electrons have filled other orbitals than in the crystal, so all its values are doubtful.", "In r²SCAN+U (U = 2.5 eV on Fe) the crystal has a gap of 0.27 eV. Here it's relaxed and cut without the U, which our slabs keep only for closed shells, or for magnets with a clear gap. The slab's d or f electrons may still have settled in other orbitals than the crystal's, which isn't checked directly.", "The values leave out spin–orbit coupling, which takes the crystal's gap from 0.47 to 0.41 eV, and can move both band edges.", "Another cut of this face gives 0.62 J/m², as the mean of its two sides.", "The remaining notes are on the crystal's structure and ground state.", "The crystal's relaxation moved far from the starting structure.", "Started from a learned potential's guess instead, DFT relaxes the crystal into another form, with space group P1 and 12.19 Å³ per atom, which is 6 meV per atom lower, and which the energy above the hull doesn't count.", "Without a U, the gap in r²SCAN of a compound with moments on an open d shell can be several times too narrow."]}, "run_times": {"this_property": ["The learned potential PET-OMat, first guess at the structure, which DFT may not use (12 atoms): 11 s on 4 vCPUs (Intel Xeon).", "The learned potential PET-OMat, screening and relaxations of candidate slabs, 5 runs (at most 96 atoms): from 92 s (1 face) to 5.9 min (13 faces) on 16 vCPUs, summing to 15 min.", "r²SCAN single point, 46 runs (spin-polarised): from 12 s (12 atoms, 200 k-points) to 45 min (120 atoms, 40 k-points, cell with vacuum) on 16 vCPUs, summing to 4.6 h.", "r²SCAN relaxation in a fixed cell, 14 runs (spin-polarised, cell with vacuum): from 2.1 min (36 atoms, 16 k-points, 14 steps) to 15 min (120 atoms, 8 k-points, 18 steps) on 16 vCPUs, summing to 86 min.", "r²SCAN relaxation in a fixed cell (120 atoms, 24 k-points, spin-polarised, cell with vacuum, 7 steps): 8.2 min on 32 vCPUs (AMD EPYC).", "r²SCAN single point with band energies, 6 runs (spin-polarised): from 12 s (12 atoms, 140 k-points, bands at 1 k-point) to 31 min (120 atoms, 40 k-points, bands at 17 k-points, cell with vacuum) on 16 vCPUs, summing to 58 min.", "r²SCAN single point with band energies (12 atoms, 48 k-points, bands at 1 k-point, spin-polarised): 28 s on 4 vCPUs (Intel Xeon).", "HSE06 single point with band energies (12 atoms, 48 k-points, bands at 6 k-points, spin-polarised): 29 s on 16 vCPUs (AMD EPYC).", "HSE06 single point, 4 runs (spin-polarised, cell with vacuum): from 2.9 min (36 atoms, 12 k-points) to 24 min (72 atoms, 6 k-points) on 16 vCPUs, summing to 41 min.", "Together these used 132 vCPU-hours.", "These runs were for 9 cuts of its faces together."]}}